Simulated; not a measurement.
{"formula": "Mg(NH3)2Br2", "space_group": "Pnma", "property": "large polarons", "method": {"name": "r²SCAN+rVV10, by Fröhlich's model and Feynman's solution of it, from the band masses, the Born charges and the vibrations at Γ, with the response to a field in r²SCAN", "program": "dft", "known_error": "In our tests on six simple semiconductors and halides, the electrons' coupling lay within 20% of the value that follows from measurements in five (listed by Devreese, arXiv:cond-mat/0004497) and was half of it in CuCl (whose measured phonon we took from memory), and holes, edges of d or f bands and compounds of Pb, Bi or Po weren't tested."}, "notes": ["Spin–orbit coupling is left out. Where an edge is made of the levels of Br, other than s levels, it can change that carrier's mass severalfold, and the other values change with the mass.", "Masses are in electron masses, at the polar phonons' energy from each band edge, and α is the Fröhlich coupling. The model leaves out short-range forces, which can trap a carrier whatever its α.", "The remaining notes are on the crystal's structure and ground state.", "The gap in r²SCAN+rVV10 is typically 20 to 30% too narrow, by our tests."], "values": {"electron_frohlich_coupling": 2.05, "electron_polaron_binding_meV": 75, "electron_polaron_mass_m_e": 0.52, "hole_frohlich_coupling": 4.18, "hole_polaron_binding_meV": 157, "hole_polaron_mass_m_e": 4.0, "mean_longitudinal_polar_phonon_meV": 35}, "structure": {"cell": {"a": 5.897, "b": 7.892, "c": 11.794}, "sites": [["Mg", "4c", 0.0018, 0.25, 0.0002], ["N", "4c", 0.2383, 0.25, 0.6236], ["N", "4c", 0.255, 0.25, 0.1291], ["H", "4c", 0.295, 0.25, 0.7051], ["H", "4c", 0.4172, 0.25, 0.0994], ["H", "8d", 0.1333, 0.1477, 0.6168], ["H", "8d", 0.2438, 0.1479, 0.1818], ["Br", "8d", 0.2227, 0.0017, 0.8857]], "relaxed_in": "r²SCAN+rVV10", "starting_structure": "a calculated one from the Materials Project"}, "ground_state": {"method": "r²SCAN+rVV10", "program": "dft", "energy_above_hull_meV_per_atom": 0, "magnetic_order": "none"}, "notes_on_the_results": {"notes": ["ε∞ is 2.81 and ε₀ is 5.41, and 1/ε∞ − 1/ε₀, as a mean over directions, is 0.168. The longitudinal polar modes that screen most lie between 20 and 77 meV. One mean stands for them only roughly.", "Electrons, at Γ: the conductivity mass is 0.35, and α uses ⟨√m⟩² = 0.35. Summed over the polar modes, α is 2.05, and with a mean phonon of 35 meV the length √(ħ/2mω) is 17.5 Å. The polaron is bound by 74.6 meV, and its mass is 0.52.", "Holes, at Γ: the conductivity mass is 1.3, and α uses ⟨√m⟩² = 1.4. Summed over the polar modes, α is 4.18, and with a mean phonon of 35 meV the length √(ħ/2mω) is 8.8 Å. The polaron is bound by 157 meV, and its mass is 4.0. By direction and band, the masses run from about 0.74 to 2.4 or more, so one mass stands for them only roughly."]}, "run_times": {"this_property": ["r²SCAN+rVV10 finite-difference Γ-point phonons with their ground state (44 atoms, 16 k-points): 2.9 min on 16 vCPUs (AMD EPYC).", "r²SCAN DFPT permittivity and Born charges with their ground state (44 atoms, 16 k-points, further k-points of its own for the field's response): 27 s on 16 vCPUs (AMD EPYC).", "r²SCAN+rVV10 single point with band energies (44 atoms, 16 k-points, bands at 56 k-points): 9 s on 16 vCPUs (AMD EPYC).", "Together these used 55 vCPU-minutes."]}}